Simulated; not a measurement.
{"formula": "Ba2CrTaS6", "space_group": "R-3m", "property": "band gap", "method": {"name": "HSE06, without phonons or spin–orbit coupling, but for the values that name the coupling", "program": "dft", "known_error": "In our tests on 44 magnetic insulators of 3d metals, HSE06 missed the measured gap, mostly an edge of absorption, by 0.7 eV on average, and was usually too wide."}, "notes": ["Whether the gap is direct is judged in the zone of the magnetic cell, which is twice as large as the crystal's primitive cell and folds its bands.", "HSE06 can open a false gap in a magnetic chalcogenide, pnictide or intermetallic compound of V, Cr, Fe, Co or Ni that is really a metal, or make a real gap far too wide: in one of our tests three times the measured one.", "That is with the moments along c, and is only an estimate, since a magnet's band edges may be other states in the two methods.", "The remaining notes are on the crystal's structure and ground state.", "r²SCAN can choose the wrong magnetic order, or give one to a crystal that really has none."], "values": {"band_gap_eV": 1.35, "gap_type": "direct", "least_direct_gap_eV": 1.35, "band_gap_with_spin_orbit_eV": 1.32}, "structure": {"cell": {"a": 6.83, "c": 34.289}, "sites": [["Ba", "6c", 0, 0, 0.1204], ["Ba", "6c", 0, 0, 0.2938], ["Cr", "6c", 0, 0, 0.4146], ["Ta", "3a", 0, 0, 0], ["Ta", "3b", 0, 0, 0.5], ["S", "18h", 0.1628, 0.8372, 0.4564], ["S", "18h", 0.1666, 0.8334, 0.6256]], "relaxed_in": "r²SCAN", "starting_structure": "a calculated one from the Alexandria database"}, "ground_state": {"method": "r²SCAN", "program": "dft", "energy_above_hull_meV_per_atom": 29, "band_gap_eV": 0.86, "band_gap_with_spin_orbit_eV": 0.83, "magnetic_order": "antiferromagnetic"}, "notes_on_the_results": {"notes": ["The gap with spin–orbit coupling is HSE06's, less the 0.03 eV that the coupling takes from the gap in r²SCAN on this structure."]}, "run_times": {"this_property": ["HSE06 single point with band energies (40 atoms, 9 k-points, bands at 5 k-points, spin-polarised): 94 s on 32 vCPUs (AMD EPYC).", "PBEsol+U single point (40 atoms, 6 k-points, spin-polarised): 37 s on 4 vCPUs (AMD EPYC).", "HSE06 single point (40 atoms, 9 k-points, spin-polarised): 5.6 min on 32 vCPUs (AMD EPYC).", "Together these used 3.9 vCPU-hours."]}}